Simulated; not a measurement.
{"formula": "K3O(NO2)", "space_group": "I4cm", "property": "surface energy and band edges", "of": {"face": "(3 1 0)", "terminations": ["O, with half a plane of N at 0.95 Å and K at 1.53 Å beneath it as cut", "O, with half a plane of N at 0.48 Å, O at 0.95 Å, K at 1.05 Å, K at 1.32 Å and K2O2 at 1.61 Å beneath it as cut"]}, "method": {"name": "r²SCAN on a slab, with HSE06 for the band edges that are marked so", "program": "dft", "known_error": "In our tests on ten faces, ionisation energies were on average 0.4 eV off in HSE06 and 0.8 in r²SCAN, and up to 1.1 and 1.7 too low (MgO), and seven faces' affinities 0.3 and 0.4 eV off on average, and up to 0.9 and 1.2; the surface energy is untested."}, "notes": ["The cut isn't flat, but goes round some atoms.", "The cut breaks 20.5 K–O (2.61 to 3.16 Å) and 1.7 K–N (3.03 Å) bonds per nm², for the two new faces together.", "The slab's two sides differ, so its energy and stress are their means, and any pair of numbers is in the order of the terminations.", "The slab is bare and stoichiometric. A learned potential (PET-OMat) chose its cut and starting positions, from which r²SCAN relaxed it, with its middle held. A reconstruction may have been missed."], "caution": "Some of these results are doubtful; see the notes after them.", "values": {"mean_surface_energy_J_per_m2": 0.35, "ionisation_energy_eV": [2.61, 2.49], "electron_affinity_eV": [2.29, 2.17], "ionisation_energy_hse06_eV": [3.17, 3.15], "electron_affinity_hse06_eV": [1.86, 1.84], "mean_tensile_surface_stress_averaged_over_directions_N_per_m": 0.2, "outer_atoms_move_out_from_slab_middle_A": [{"O": -0.73}, {"O": -0.64}]}, "structure": {"cell": {"a": 7.157, "c": 10.37}, "sites": [["K", "4a", 0, 0, 0], ["K", "8c", 0.1868, 0.6868, 0.2603], ["N", "4b", 0.5, 0, 0.0314], ["O", "4a", 0, 0, 0.2462], ["O", "8c", 0.1054, 0.6054, 0.9657]], "relaxed_in": "r²SCAN", "starting_structure": "a measured one from the Crystallography Open Database", "slab": {"atoms": 112, "thickness_A": 18.1, "surface_cell": {"a": 10.37, "b": 12.45, "gamma": 114.6}}}, "ground_state": {"method": "r²SCAN", "program": "dft", "energy_above_hull_meV_per_atom": 22, "magnetic_order": "none"}, "notes_on_the_results": {"notes": ["Relaxing moves O atoms by up to 1.7 Å, so the values are of a face that has rearranged, and may no longer end as it was cut.", "Another cut of this face gives 0.32 J/m², as the mean of its two sides.", "The remaining notes are on the crystal's structure and ground state.", "In r²SCAN, a gap as narrow as this crystal's is often half the real one, or less."]}, "run_times": {"this_property": ["The learned potential PET-OMat, first guess at the structure, which DFT may not use (14 atoms): 10 s on 4 vCPUs (AMD EPYC).", "The learned potential PET-OMat, screening and relaxations of candidate slabs, 4 runs (at most 128 atoms): from 84 s (1 face) to 6.3 min (12 faces) on 16 vCPUs, summing to 14 min.", "r²SCAN single point, 21 runs: from 16 s (42 atoms, 9 k-points, cell with vacuum) to 7.1 min (112 atoms, 30 k-points, cell with vacuum) on 16 vCPUs, summing to 25 min.", "r²SCAN single point, 5 runs: from 16 s (14 atoms, 135 k-points) to 45 s (42 atoms, 6 k-points, cell with vacuum) on 4 vCPUs (AMD EPYC), summing to 2.2 min.", "r²SCAN relaxation in a fixed cell, 8 runs (cell with vacuum): from 37 s (56 atoms, 16 k-points, 6 steps) to 4.5 min (112 atoms, 6 k-points, 9 steps) on 16 vCPUs, summing to 13 min.", "r²SCAN single point with band energies, 4 runs (cell with vacuum): from 62 s (56 atoms, 16 k-points, bands at 13 k-points) to 4.7 min (112 atoms, 9 k-points, bands at 14 k-points) on 16 vCPUs, summing to 9.8 min.", "r²SCAN single point with band energies (14 atoms, 75 k-points, bands at 1 k-point): 11 s on 4 vCPUs (AMD EPYC).", "HSE06 single point with band energies (14 atoms, 75 k-points, bands at 1 k-point): 16 s on 16 vCPUs (AMD EPYC).", "HSE06 single point, 4 runs (cell with vacuum): from 1.8 min (42 atoms, 6 k-points) to 2.8 min (70 atoms, 4 k-points) on 16 vCPUs, summing to 8.5 min.", "Together these used 19 vCPU-hours.", "These runs were for 6 cuts of its faces together."]}}